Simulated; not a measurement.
{"formula": "Sc8CN3S3", "space_group": "R-3m", "property": "orbital make-up of the electronic states", "method": {"name": "r²SCAN, with Löwdin's projections of the states", "program": "our DFT code", "known_error": "In our tests on 61 crystals, our DFT code and VASP agreed within 0.05 eV on a centre and 1 point on a share nine times in ten, but another choice of orbitals often changes a share by 10 to 60% of itself, and typically moves a centre by 0.1 eV, or by 0.3 for an early metal's d and 0.7 for a metal's p."}, "notes": ["Our DFT code projects the states on free atoms' orbitals, made orthogonal by Löwdin's method, and our own script averages over energy, so counts and shares are approximate.", "A shell's centre is the mean energy of the middle 80% of its filled states, over all its element's atoms, and its marks are the means around their 10% and 90% points. Its count includes its share of the bonds, so a formally empty shell has one too.", "What a shell has below the lowest energy that is counted, as in the 2s bands of N, O and F, is left out, so its count can be short.", "Energies are from the Fermi level, and states are counted down to −12 eV. A shell may have gaps between its marks, so its centre is a mean and needn't be a level. Weight in a distant band can pull a mark far out, and the centre too.", "Densities of states are of both spins, and are converged to about 5%, except beside narrow peaks and in dips. Those at the Fermi level are averaged over about 0.1 eV, so beside a steep edge they take in its tail.", "The rest of the states lies in shells that aren't named, such as most elements' outer s, or in no orbital, as between the atoms. Most metals' empty p shells aren't projected on, so their neighbours' counts and shares take in part of that weight.", "The d shell of Sc is wide enough to take in part of the neighbours' states, so its weight in the filled states and at the Fermi level can be too high."], "values": {"filled_shells": {"Sc 3d": {"electrons_per_atom": 1.7, "centre_eV": -3.12, "lower_mark_eV": -5.9, "upper_mark_eV": -0.3}, "C 2p": {"electrons_per_atom": 3.5, "centre_eV": -2.59, "lower_mark_eV": -3.8, "upper_mark_eV": -2.3}, "N 2p": {"electrons_per_atom": 4.3, "centre_eV": -4.17, "lower_mark_eV": -5.3, "upper_mark_eV": -3.4}, "S 3p": {"electrons_per_atom": 4.8, "centre_eV": -5.04, "lower_mark_eV": -6.3, "upper_mark_eV": -3.3}}, "states_at_the_fermi_level_per_eV_per_atom": 0.38, "mean_states_per_eV_per_atom_in_ranges_from_the_fermi_level": {"−1.5 to 0 eV": 0.22, "−0.3 to 0 eV": 0.3, "0 to 0.3 eV": 0.42, "0 to 1.5 eV": 0.41}, "shares_at_the_fermi_level_percent": {"Sc 3d": 89, "S 3p": 3, "N 2p": 2, "C 2p": 1, "the rest": 5}, "states_at_the_fermi_level_per_eV_per_atom_of_its_element": {"Sc 3d": 0.63, "C 2p": 0.029, "N 2p": 0.047, "S 3p": 0.059}}, "structure": {"cell": {"a": 6.708, "c": 17.375}, "sites": [["Sc", "6c", 0, 0, 0.2665], ["Sc", "18h", 0.1658, 0.8342, 0.597], ["C", "3a", 0, 0, 0], ["N", "9e", 0.5, 0, 0], ["S", "9d", 0.5, 0, 0.5]], "relaxed_in": "r²SCAN", "starting_structure": "a calculated one from the Alexandria database"}, "ground_state": {"method": "r²SCAN", "program": "our DFT code", "energy_above_hull_meV_per_atom": 39, "magnetic_order": "none"}, "notes_on_the_results": {"notes": ["Within 1.5 eV of the Fermi level the density of states, per eV and atom and averaged over about 0.1 eV, is highest (0.76) at the upper end of that range. Unaveraged, it is under 0.002, as in a gap or a very light band, from about −2.17 to −1.32 eV."]}, "run_times": {"this_property": ["Our DFT code, r²SCAN single point with density of states (15 atoms, 7×7×7 k-mesh, 12×12×12 k-mesh for the density of states): 24 s on 16 vCPUs (AMD EPYC)."]}}